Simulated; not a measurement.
{"formula": "CrBr3", "space_group": "R-3", "property": "the optical frequencies, with the atoms that move in each", "method": {"name": "lattice dynamics at Γ, starting from the crystal as relaxed in r²SCAN+rVV10", "program": "our DFT code", "run_in": "r²SCAN+rVV10", "as_run": ["Our DFT code calculated the vibrations at Γ from displacements in r²SCAN+rVV10, for the relaxed crystal, in its magnetic order."], "in_general": "The harmonic frequencies at the zone centre of the primitive cell are calculated in the ground state's own method and magnetic order, for a metal or an insulator. They leave out the longitudinal shift, anharmonicity and the rest of the zone, so they can't show that a crystal is stable. Against 15 or more crystals' measurements, r²SCAN's and HSE06's highest frequency was typically 2 or 3% off, more if soft. Our DFT code gives the force constants, or VASP the forces on displaced atoms, from which our own scripts take them. The scripts impose the crystal's symmetry and the acoustic sum rule, and find the modes.", "caveats": ["It is sometimes given in P3, a subgroup of this structure's R-3."]}, "notes": ["Our DFT code calculated the vibrations at Γ from displacements in r²SCAN+rVV10, for the relaxed crystal, in its magnetic order."], "values": {"lowest_optical_vibration_at_Γ_in_cm⁻¹": 74, "highest_vibration_at_Γ_without_the_longitudinal_shift_in_cm⁻¹": 305}, "structure": {"cell": {"a": 6.326, "c": 18.326}, "sites": [["Cr", "6c", 0, 0, 0.1664], ["Br", "18f", -0.0186, 0.3156, 0.0885]], "relaxed_in": "r²SCAN+rVV10", "starting_structure": "a measured one from the Crystallography Open Database"}, "notes_on_the_results": {"notes": ["Optical vibrations at Γ in cm⁻¹, each with the element that has the largest share of its kinetic energy: 74 (×2, 100% Br), 85 (97% Br), 107 (100% Br), 114 (×2, 96% Br), 121 (76% Br), 143 (×2, 88% Br), 149 (×2, 96% Br), 158 (×2, 100% Br), 182 (100% Br), 182 (100% Br), 236 (76% Cr), 254 (×2, 78% Cr), 276 (×2, 85% Cr), 305 (79% Cr). In a polar crystal these are the transverse frequencies.", "Each element's frequency in cm⁻¹, if one of its atoms moved in every primitive cell, all in step, with the other atoms held, as a root mean square over sites and directions: Cr 244 and Br 138. The root mean square of all the frequencies at Γ, with the three acoustic ones as zero, is 171 cm⁻¹."]}, "run_times": {"this_calculation": ["Our DFT code, r²SCAN+rVV10 finite-difference Γ-point phonons with their ground state (8 atoms, 81 k-points, spin-polarised): 1.7 min on 16 vCPUs (AMD EPYC)."]}}